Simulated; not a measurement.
{"material": "amorphous Ta₆₃Hf₃₇ oxide", "family": "amorphous high-κ oxides", "design": {"base": "Ta", "second": "Hf", "second_percent": 37, "third": null, "third_percent": 0, "fourth": null, "fourth_percent": 0, "nitrogen": 0}, "nominal_atomic_percent": {"Hf": 11.16, "O": 69.83, "Ta": 19.0}, "method": "The learned potential PET-MAD-S 1.6 cooled 6 melts of about 98 atoms (starting temperature 4500 K) at 98 to 99 K/ps, with its pressure corrected to DFT's, to 45% of their starting temperature, and then to 300 K in a few ps. r²SCAN+rVV10 then relaxed each glass's atoms and volume at 0 K. Springs kept the hot anions from pairing. So fast a quench leaves more disorder than a real glass has, and the composition may really crystallise or unmix. VASP then calculated the cells in r²SCAN+rVV10 at one k-point, without spin. A cell counts as relaxed if no force is over 0.15 eV/Å. A learned potential proposes how the ions follow a strain or a field, and directions in which it slides are pinned. That can leave one cell's modulus a fifth too high. The moduli are Voigt's averages, an upper bound. Neighbours are counted within 1.32 times the cation's usual distance to its three nearest anions, and their means are over the cations. The mean bond length averages each kind of bond's median. The formation energy is from the elements' crystals and molecules, whose runs had their own cutoff and k-meshes, with no correction. The electrons' responses are plain r²SCAN's. The spectrum is of independent electrons on a finer mesh, with the empty bands raised by HSE06's shift. Tauc's line is fitted where α is 30,000 to 200,000 per cm, and no gap is given where it ends well below the cells' lowest transitions. The index is at 633 nm, from ε∞ in a finite field, with that spectrum's dispersion.", "check_against_measurements": {"summary": "Against measurements on dense films and bulk glasses of oxides and oxynitrides, this method's mean error, and its root-mean-square error in a change, were: density 1% low and 5% (45 cases); Young's modulus 18% low and 21% (29 cases); index 1% high and 3% (34 cases); dielectric constant κ 3% low and 37% (76 cases); Tauc gap 13% low and 23% (31 cases, and 1 with no value). Over amorphous materials of all sorts, they were 1% high and 2% for 50 bond lengths, and 1% high and 13% for 53 coordination numbers. No formation energy or thermal conductivity was compared.", "properties": {"density": {"bar": "met", "least_change_taken_as_resolved": "12%"}, "Young's modulus": {"bar": "missed, with an error in a change of 21% (23% among films), against a bar of 11% and 64% for predicting no change", "least_change_taken_as_resolved": "26%"}, "refractive index": {"bar": "missed, with an error in a change of 4.1% among films, against a bar of 3.5% and 19% for predicting no change", "least_change_taken_as_resolved": "7%"}, "dielectric constant κ": {"bar": "missed, with an error in a change of 37% (45% among films), against a bar of 15% and 90% for predicting no change", "least_change_taken_as_resolved": "57%"}, "Tauc gap": {"bar": "missed, with an error in a change of 23%, against a bar of 9% and 39% for predicting no change", "least_change_taken_as_resolved": "26%"}, "mean bond length": {"bar": "missed, with an error in a change of 2.7% among films, against a bar of 2% and 22% for predicting no change", "least_change_taken_as_resolved": "4%"}, "mean coordination number": {"bar": "missed, with an error in a change of 13% (15% among films), against a bar of 10% and 69% for predicting no change", "least_change_taken_as_resolved": "17%"}}}, "density_g_per_cm3": {"mean": 8.126, "standard_error": 0.167, "cells": 6}, "youngs_modulus_gpa": {"mean": 103.938, "standard_error": 7.476, "cells": 6}, "refractive_index": {"mean": 2.086, "standard_error": 0.034, "cells": 4}, "static_dielectric_constant": {"mean": 18.274, "standard_error": 1.476, "cells": 4}, "tauc_gap_ev": {"mean": 4.772, "standard_error": 0.057, "cells": 4}, "mean_coordination": {"mean": 5.893, "standard_error": 0.117, "cells": 6}, "mean_bond_length_angstrom": {"mean": 2.019, "standard_error": 0.009, "cells": 6}, "formation_energy_ev_per_atom": {"mean": -3.25, "standard_error": 0.01, "cells": 6}, "reuss_lower_bound_on_youngs_modulus_gpa": 92.119, "neighbours": {"Hf": {"O": {"number": 6.227, "median_distance_angstrom": 2.097}}, "O": {"Hf": {"number": 0.998, "median_distance_angstrom": 2.097}, "Ta": {"number": 1.549, "median_distance_angstrom": 1.969}}, "Ta": {"O": {"number": 5.696, "median_distance_angstrom": 1.969}}}, "spectrum": {"note": "Near and below the gap it includes the defect states that so fast a quench leaves.", "photon_energy_ev": [3.8, 4.3, 4.8, 5.3, 5.8, 6.3, 6.8, 7.3, 7.8], "epsilon_2": [0.0, 0.0, 0.04, 0.593, 2.116, 3.951, 4.919, 5.164, 5.032]}, "notes_on_the_results": {"remarks": ["HSE06's highest filled and lowest empty levels at Γ, which may be a defect's, lie 4.80, 4.95, 4.57, 4.62 eV apart in the cells. It puts the six levels on each side of the gap 1.06 eV further apart, on average, than r²SCAN does.", "Tauc's line is fitted to the cells' mean r²SCAN spectrum of independent electrons, raised by that much, where α is 30,000 to 200,000 cm⁻¹. α first reaches 10,000 cm⁻¹ at 4.95 eV and 100,000 cm⁻¹ at 5.50 eV.", "The cells' own indices are 2.127, 1.996, 2.152, 2.067, and those cells' mean density is 8.058 g/cm³."]}, "run_times": ["melt and quench on the learned potential PET-MAD-S 1.6 (with VASP's single points, to correct its pressure), 5 runs (96 to 103 atoms): 3,017 to 7,471 s each on 4 vCPUs (AMD EPYC, Intel Xeon).", "r²SCAN+rVV10 relaxation in VASP, 6 runs (96 to 103 atoms): 338 to 2,321 s each on 16 vCPUs (AMD EPYC, Intel Xeon).", "r²SCAN response to a field in VASP, 4 runs (96 to 103 atoms): 864 to 2,999 s each on 16 vCPUs (AMD EPYC, Intel Xeon).", "r²SCAN+rVV10 force constants in VASP, 4 runs (96 to 103 atoms): 497 to 712 s each on 16 vCPUs (AMD EPYC, Intel Xeon).", "r²SCAN+rVV10 elastic constants in VASP, 6 runs (96 to 103 atoms): 759 to 1,683 s each on 16 vCPUs (AMD EPYC, Intel Xeon).", "HSE06 levels in VASP, 4 runs (96 to 103 atoms): 157 to 416 s each on 16 vCPUs (AMD EPYC, Intel Xeon).", "r²SCAN optical spectrum in VASP, 4 runs (96 to 103 atoms): 509 to 1,037 s each on 16 vCPUs (AMD EPYC, Intel Xeon).", "melt and quench on the learned potential PET-MAD-S 1.6 (103 atoms): 3,947 s on 4 vCPUs (Intel Xeon)."]}